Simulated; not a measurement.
{"formula": "BeS", "space_group": "F-43m", "property": "point defect", "of": {"defect": "Cu on Be's site"}, "method": {"name": "r²SCAN supercell at one k-point, searched from several starting structures in PBEsol, corrected for its size, and set against HSE06's band edges", "program": "VASP 6.6.1, with our DFT code for the band edges and the permittivity, and pydefect 0.10.1 for the correction", "known_error": "Twenty-four acceptors' levels were 0.26 eV from measured ones on average, and mostly too deep, and localised holes were up to 0.8 eV too deep; formation energies were 0.5 eV off for Schottky and Frenkel pairs, nearly all in halides, and a like calculation of neutral oxygen vacancies was 0.8 eV off."}, "notes": ["Where Cu has a partly filled d or f shell, its levels are less sure, since r²SCAN misplaces such a shell.", "The remaining notes are on the crystal's structure and ground state.", "The gap in r²SCAN is typically 20 to 30% too narrow, by our tests."], "caution": "Some of these results are doubtful; see the notes after them.", "structure": {"cell": {"a": 4.869}, "sites": [["Be", "4a", 0, 0, 0], ["S", "4c", 0.25, 0.25, 0.25]], "relaxed_in": "r²SCAN", "starting_structure": "a measured one from the Crystallography Open Database"}, "values": {"host_band_gap_eV": 4.09, "stable_charges": [0, -1], "further_charges_may_be_stable": true, "transition_levels": [{"charges": "0/-1", "above_valence_band_eV": 2.07, "below_conduction_band_eV": 2.02, "kind": "hole localised at the defect"}], "formation_energy_with_fermi_level_at_valence_band_top_eV": {"0": 0.35, "-1": 2.42}, "formation_energy_with_fermi_level_in_mid_gap_eV": 0.35, "growth_for_these_energies": {"favours_the_defect": "most", "chemical_potentials_from_elements_at_0_K_eV": {"Cu": -0.2, "Be": -2.07}, "in_equilibrium_with": ["solid CuS from the Materials Project"]}, "unpaired_electrons": {"0": 1, "-1": 0}, "capture_of_a_carrier": {"charge_before": 0, "captures": "electron", "zero_phonon_line_eV": 2.02, "relaxation_energy_eV": 0.24, "mean_phonon_energy_meV": 70, "huang_rhys_factor": 3.4, "classical_barrier_to_nonradiative_capture_eV": 3.29, "emission_peak_if_radiative_eV": 1.78, "emission_width_at_300_K_eV": 0.33}}, "ground_state": {"method": "r²SCAN", "program": "our DFT code", "energy_above_hull_meV_per_atom": 0, "magnetic_order": "none"}, "notes_on_the_results": {"notes": ["Charges from +3 to −3 were calculated, in a supercell of 54 atoms whose images lie 10.3 Å apart. There, at one mean-value k-point, away from Γ, VASP relaxed 21 defect structures with PBEsol, and then, with r²SCAN, the best at each charge that the defect held. A relaxation stops, often at its first step in the second functional, once it is predicted to gain under 4 meV more in the first or 8 meV in the second, and that gain is counted. One that runs out of steps may have up to 50 meV left. The size correction (after Kumagai and Oba) uses a static permittivity of 7.1.", "Aligned by the mean electrostatic potential, HSE06's valence-band top lies 0.45 eV below r²SCAN's, and its conduction-band bottom 0.04 eV above r²SCAN's, whose gap is 3.60 eV with the supercell's settings. Unless it is said below, a deep level stays put while those edges move, so its depth changes by that edge's shift.", "At the level (0/−1) the hole is localised on a single Cu (one with 4 S neighbours). Its energy is taken from the orbital that it empties, in the distorted cell with that orbital filled, since r²SCAN would spread it out, and moves with the valence-band top from r²SCAN to HSE06. It isn't known whether the defect can turn positive, since no starting structure put a second hole into the first one's distortion.", "At a charge of −1, it has 4 S at 2.22 Å, where Be had 4 S at 2.11 Å. At a charge of 0 the defect has the localised hole. 66% of its orbital is on one Cu, with 21% in all on two S nearby. The Cu's 4 bonds to S, of 2.22 Å, lengthen by between 0.00 and 0.03 Å.", "At a charge of 0 the defect can capture an electron from the conduction-band bottom, which frees 2.02 eV. The atoms then move, by 0.6 amu^½ Å in mass-weighted distance, and give 0.24 eV to phonons, so the emission peaks at 1.78 eV. Of that relaxation, 0.11 eV is the correction for the cell's size, mostly for the ions' polarisation beyond it. The motion and its forces are only those within the cell. By the forces that set off that motion, the phonons' mean energy is 70 meV, and so the Huang–Rhys factor is 3.4. That makes the band 0.31 eV wide at half its height in the cold, and 0.33 eV at 300 K. The two states' parabolas cross 3.3 eV up, which is the classical barrier to capture without light. Any error in HSE06's gap passes into these energies. Stiff modes rule the phonons' mean energy, so the Huang–Rhys factor is a lower bound. In our tests in GaN, this method's emission peaks were 0.15 to 0.9 eV too low.", "These further numbers aren't settled. A state at a charge of +1 isn't counted, since this method can't put a further, loosely held hole on the same footing as the trapped first one. If it is counted, then by r²SCAN's own states, at +3, +2, +1, 0 and −1, without the trapped one, (+1/0) lies 0.44 eV above the valence-band top.", "With the Fermi level less than 1.67 eV below the conduction-band bottom its energy is below zero, so it would form until it had pushed the Fermi level back.", "Only the nearest neighbours are listed, so longer bonds may be left out. HSE06 often makes so wide a gap too narrow, by a few tenths of an eV or, in the widest, by over 2 eV, so levels may lie further from one edge or both than is given, and one just inside the true gap may be missed. The edges' error also passes into the formation energies of charged states, and of those with a shallow or localised carrier."]}, "run_times": {"this_property": ["Our DFT code, r²SCAN single point (2 atoms, 7×7×7 k-mesh): 1 s on 4 vCPUs (Intel Xeon).", "Our DFT code, HSE06 single point with band energies (2 atoms, 6×6×6 k-mesh, bands at 2 k-points): 3 s on 16 vCPUs (AMD EPYC).", "Our DFT code, r²SCAN single point with band energies (2 atoms, 9×9×9 k-mesh, bands at 4 k-points): 2 s on 4 vCPUs (AMD EPYC).", "Our DFT code, r²SCAN DFPT Γ-point phonons, permittivity and Born charges with their ground state (2 atoms, 7×7×7 k-mesh, 8×8×8 k-mesh for the field's response in a reduced basis): 19 s on 4 vCPUs (AMD EPYC).", "pydefect, finite-size charge corrections, 30 runs: 2 to 3 s each on 4 vCPUs (AMD EPYC), summing to 75 s.", "Its runs, timed or not, include those on the perfect crystal, and any on an element, but not those behind its hull of competing phases."]}}